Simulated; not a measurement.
{"formula": "C11H8FeN4O7", "space_group": "P-1", "property": "magnetocrystalline anisotropy and orbital moments", "method": {"name": "r²SCAN with spin–orbit coupling, by second variation with a local stand-in for r²SCAN's exchange–correlation kernel in the spins' response", "program": "dft", "known_error": "On insulators with first-row d³ or high-spin d⁵ ions in our tests, it missed the measured anisotropy by up to 0.35 meV per magnetic atom."}, "notes": ["These values belong to the calculated collinear order, which may well not be the real one, and another order would have others.", "Orbital moments are means over a site's atoms, within atomic spheres, in second variation, and positive where parallel to the atom's spin.", "None of the insulators with first-row d³ or high-spin d⁵ ions that we set against measurement had a measured anisotropy over 0.3 meV per magnetic atom. Where the calculated one was larger, PBE and r²SCAN have differed by as much as a factor of two or three.", "The finest k-mesh has 576 points, with 364 empty bands and a smearing of 0.1 eV.", "The anisotropy is for 0 K, and includes the dipolar energy. We haven't tested the orbital moments against measurements.", "An element's sites are numbered as they come in the structure.", "The remaining notes are on the crystal's structure and ground state.", "Without a U, the gap in r²SCAN+rVV10 of a compound with moments on an open d shell can be several times too narrow.", "r²SCAN+rVV10 can choose the wrong magnetic order, or give one to a crystal that really has none."], "caution": "The crystal's structure or ground state is in some doubt; see the notes after the results.", "structure": {"cell": {"a": 6.767, "b": 10.901, "c": 10.954, "alpha": 108.14, "beta": 98.49, "gamma": 109.23}, "sites": [["Fe", "2i", 0.2138, 0.4133, 0.2178], ["C", "2i", 0.1005, 0.9697, 0.3489], ["C", "2i", 0.2107, 0.7847, 0.0291], ["C", "2i", 0.2112, 0.2064, 0.3665], ["C", "2i", 0.2265, 0.1137, 0.4282], ["C", "2i", 0.3545, 0.1629, 0.5585], ["C", "2i", 0.3806, 0.0746, 0.6313], ["C", "2i", 0.3872, 0.8782, 0.1411], ["C", "2i", 0.3995, 0.6926, 0.2292], ["C", "2i", 0.4639, 0.8334, 0.2372], ["C", "2i", 0.4584, 0.0194, 0.1529], ["C", "2i", 0.4853, 0.3062, 0.6453], ["O", "2i", 0.022, 0.4984, 0.3183], ["O", "2i", 0.2161, 0.6733, 0.5586], ["O", "2i", 0.2114, 0.4399, 0.8595], ["O", "2i", 0.2689, 0.5779, 0.1368], ["O", "2i", 0.289, 0.9454, 0.5873], ["O", "2i", 0.4162, 0.3511, 0.1129], ["O", "2i", 0.4907, 0.5825, 0.372], ["N", "2i", 0.0093, 0.1454, 0.723], ["N", "2i", 0.0606, 0.7125, 0.9371], ["N", "2i", 0.1931, 0.2789, 0.3115], ["N", "2i", 0.4977, 0.8688, 0.848], ["H", "2i", 0.0623, 0.4715, 0.7388], ["H", "2i", 0.094, 0.5749, 0.4115], ["H", "2i", 0.1547, 0.6367, 0.621], ["H", "2i", 0.1574, 0.3372, 0.8273], ["H", "2i", 0.2402, 0.7722, 0.5886], ["H", "2i", 0.1951, 0.4742, 0.9491], ["H", "2i", 0.4593, 0.2794, 0.1312], ["H", "2i", 0.4501, 0.5682, 0.874]], "relaxed_in": "r²SCAN+rVV10", "starting_structure": "a measured one from the Crystallography Open Database"}, "values": {"anisotropy_constant_MJ_per_m3": 0.31, "anisotropy_energy_meV_per_magnetic_atom": 0.68, "easy_axis": "[1 −0.91 −0.99]", "hard_axis": "[1 0.11 0.70]", "direction_is_clear_of_the_known_error": true, "spin_magnetisation_T": 0.13, "orbital_moments_μB": {"spins along [1 −0.91 −0.99]": {"Fe": 0.041}, "spins along [1 0.87 −0.04]": {"Fe": 0.034}}}, "ground_state": {"method": "r²SCAN+rVV10", "program": "dft", "energy_above_hull_meV_per_atom": 290, "magnetic_order": "ferromagnetic", "kind_of_order_is_decided_in_this_method": false}, "notes_on_the_results": {"notes": ["Spin–orbit coupling is added to the collinear state by second variation. In r²SCAN the spin moments within atomic spheres are Fe 3.55, O7 0.03 μB.", "The easiest direction is [1 −0.91 −0.99]. Spins along [1 0.87 −0.04] cost 0.68 meV per magnetic atom more, and along [1 0.11 0.70], the hardest, 0.76. The barrier between the first two is K = 0.314 MJ/m³, to within about 0.009 from the k-points and their smearing.", "In meV per magnetic atom, the energy along [1 0.87 −0.04] less that along [1 −0.91 −0.99] is made of +0.68 from spin–orbit coupling in second variation and +0.00 from the dipolar fields of every atom's moment, an anion's too (without a sample's shape). Half the change in each element's spin–orbit energy is Fe +0.69, C +0.00, O −0.01, N +0.00, H +0.00. That splits what two elements cause together equally between them, and would add up to the first part if second order were exact.", "The anisotropy field 2|K|/M would be 5.9 T and the hardness 4.69, but no field, magnetic hardness or energy product is given as a value where μ₀M is under 0.2 T.", "The remaining notes are on the crystal's structure and ground state.", "Its volume ends 5% smaller than in the measured structure from which it began. The calculation leaves out thermal and zero-point expansion.", "The magnetic order is undecided, since the lowest states are too close to rank with confidence."]}, "run_times": {"this_property": ["r²SCAN single point with force-theorem magnetic anisotropy, 2 runs (62 atoms, 72 k-points, spin-polarised): 10 min and 58 min (576-point k-mesh for the non-self-consistent bands) on 16 vCPUs (AMD EPYC).", "pymatgen, Ewald sums of magnetic dipoles: 1 s on 4 vCPUs (Intel Xeon).", "Together these used 18 vCPU-hours."]}}